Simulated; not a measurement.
{"formula": "LaPtZn4", "space_group": "Pmma", "property": "electric field gradients and quadrupole couplings", "method": {"name": "r²SCAN", "program": "dft", "known_error": "These runs use's own PAW data, which differ from the ground state's."}, "notes": ["The gradients are for atoms at rest. Vzz is the tensor's principal value of largest size. A coupling is the size of eQVzz/h, for the isotope's tabulated quadrupole moment Q (Stone, IAEA, INDC(NDS)-0833, 2021). A site's number counts its element's sites in the structure's order.", "Spin–orbit coupling is left out, which can move the gradients at and beside Pt. In our tests it moved some heavy elements' by next to nothing, and Bi's in Bi₂Se₃ by over half.", "We haven't compared a gradient at Pt with measurement, so the known error doesn't cover it."], "caution": "Some of these results are doubtful; see the notes after them.", "values": {"sites": {"La": {"Vzz_1e21_V_per_m2": 5.49, "asymmetry": 0.25, "isotope": "139La", "quadrupole_coupling_size_MHz": 27.3, "highest_NQR_line_MHz": 5.82}, "Pt": {"Vzz_1e21_V_per_m2": 15.5, "asymmetry": 0.37, "Vzz_axis": "along c"}, "Zn1": {"Vzz_1e21_V_per_m2": -11.4, "asymmetry": 0.23, "isotope": "67Zn", "quadrupole_coupling_size_MHz": 33.5, "highest_NQR_line_MHz": 9.95}, "Zn2": {"Vzz_1e21_V_per_m2": 5.66, "asymmetry": 0.14, "isotope": "67Zn", "quadrupole_coupling_size_MHz": 16.7, "highest_NQR_line_MHz": 4.99}, "Zn3": {"Vzz_1e21_V_per_m2": 5.74, "asymmetry": 0.51, "isotope": "67Zn", "quadrupole_coupling_size_MHz": 16.9, "highest_NQR_line_MHz": 4.86}}}, "structure": {"cell": {"a": 7.457, "b": 4.259, "c": 7.142}, "sites": [["La", "2e", 0.25, 0, 0.3781], ["Pt", "2e", 0.25, 0, 0.7825], ["Zn", "2a", 0, 0, 0], ["Zn", "2f", 0.25, 0.5, 0.0353], ["Zn", "4j", 0.0609, 0.5, 0.6986]], "relaxed_in": "r²SCAN", "starting_structure": "a calculated one from the Alexandria database"}, "ground_state": {"method": "r²SCAN", "program": "dft", "energy_above_hull_meV_per_atom": 89, "magnetic_order": "none"}, "notes_on_the_results": {"notes": ["By Löwdin's projections in the DFT code, Pt's d orbitals hold 9.26 electrons, and dxy + dx²−y² − (dxz + dyz)/2 − dz² is +0.05, with z along the axis of Vzz. These counts move charge from anions to cations, so they compare only between sites with like neighbours, and to about 0.03 electron. A positive imbalance makes Vzz more positive, but uneven p orbitals, which aren't counted, often outweigh it.", "The gradient at Pt is what is left of large parts that cancel.", "At La, Zn1, Zn2 and Zn3, a coarser mesh of k-points may change the gradient by up to a quarter, or by 0.04 × 10²¹ V/m² where it is small."]}, "run_times": {"this_property": ["r²SCAN single point with electric field gradients (12 atoms, 840 k-points): 44 s on 4 vCPUs (Intel Xeon).", "r²SCAN single point with electric field gradients on a coarser k-mesh as a check (12 atoms, 400 k-points): 58 s on 4 vCPUs (Intel Xeon).", "r²SCAN single point (12 atoms, 400 k-points): 20 s on 16 vCPUs (Intel Xeon).", "Together these used 12 vCPU-minutes."]}}